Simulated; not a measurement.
{"formula": "CeMn(PO4)2", "space_group": "P-3m1", "property": "relaxed structure and formation energy", "method": {"name": "r²SCAN+U (U = 1 eV on Ce and 1.7 eV on Mn)", "program": "dft", "known_error": "On oxides and halides of Ce and uranium in our tests, it missed measured formation enthalpies by 0.04 eV per atom on average."}, "notes": ["A learned potential took the relaxation's first steps, and DFT finished it. No distortion of lower symmetry was looked for, except any that an order of spins or orbitals brings, so the crystal may be unstable against one.", "The hull is built from a list of measured and predicted phases of these elements, in the same method. Most of those were relaxed by a learned potential and then loosely by DFT, which in a few left the potential's cell as it was.", "The energies of the metals with a U, and of O₂, F₂ and Cl₂, each have a shift that is fitted to measured formation enthalpies.", "A label such as O1 counts that element's sites, in the structure's order.", "The formation energy is relative to Ce's fitted energy, Mn's fitted energy, black P (measured enthalpies usually start from red P or else from white P, which lies higher) and O₂'s fitted energy.", "In our tests on oxides of divalent Mn or Ni, the gap in r²SCAN with a U was mostly too narrow, by up to 1.8 eV.", "r²SCAN+U can choose the wrong magnetic order, or give one to a crystal that really has none."], "caution": "Some of these results are doubtful; see the notes after them.", "values": {"formation_energy_eV_per_atom": -2.763, "energy_above_hull_meV_per_atom": 94, "band_gap_eV": 0.2, "gap_is_direct": false, "least_direct_gap_eV": 0.25, "density_g_per_cm3": 4.14, "volume_Å3_per_atom": 12.87, "magnetic_order": "ferromagnetic", "kind_of_order_is_decided_in_this_method": true, "net_moment_μB_per_formula_unit": 5.0, "dimensions_of_bonding": 3, "is_polar": false, "nearest_neighbours_Å": {"P–O": 1.53, "Mn–O": 2.14, "Ce–O": 2.4}, "neighbours": {"Ce": "12 O (6 at 2.40 and 6 at 2.96 Å)", "Mn": "6 O at 2.14 Å", "P": "4 O (1 at 1.53 and 3 at 1.54 Å)", "O1": "1 P at 1.53 Å and 3 Ce at 2.96 Å", "O2": "1 P at 1.54 Å, 1 Mn at 2.14 Å (P–O–Mn 153°) and 1 Ce at 2.40 Å"}, "shortest_distances_of_other_pairs_Å": {"Ce–P": 3.27, "Ce–Mn": 3.39}, "lowest_mixture_of_other_formulas": [{"formula": "CePO4", "space_group": "P2_1/c", "share_of_atoms": 0.5, "formation_energy_eV_per_atom": -3.373, "structure_is_from": "the Materials Project"}, {"formula": "MnPO4", "space_group": "P2_1/c", "share_of_atoms": 0.5, "formation_energy_eV_per_atom": -2.34, "structure_is_by_analogy": true}], "energy_above_that_mixture_meV_per_atom": 94}, "structure": {"cell": {"a": 5.126, "c": 6.787}, "sites": [["Ce", "1a", 0, 0, 0], ["Mn", "1b", 0, 0, 0.5], ["P", "2d", "1/3", "2/3", 0.2047], ["O", "2d", "1/3", "2/3", 0.9797], ["O", "6i", 0.1692, 0.8308, 0.2762]], "relaxed_in": "r²SCAN+U (U = 1 eV on Ce and 1.7 eV on Mn)", "before_relaxation": {"source": "a calculated one from the Alexandria database", "space_group": "P-3m1", "cell": {"a": 5.182, "c": 6.849}, "sites": [["Ce", "1a", 0, 0, 0], ["Mn", "1b", 0, 0, 0.5], ["P", "2d", "1/3", "2/3", 0.2029], ["O", "2d", "1/3", "2/3", 0.9782], ["O", "6i", 0.1696, 0.8304, 0.2746]]}}, "notes_on_the_results": {"notes": ["Through its 12 O, Ce shares faces with 2 Mn, and edges with 6 Ce and 6 P. Through its 6 O, Mn shares faces with 2 Ce, and corners with 6 P. Through its 4 O, P shares edges with 3 Ce, and corners with 3 Mn.", "Another structure of this formula, one from Alexandria in space group P-1, lies 33 meV per atom below the crystal. That structure has a formation energy of −2.796 eV per atom and 12.1 Å³ per atom, and is listed with 12 atoms in its primitive cell. On its own mesh of k-points, that structure's gap is 0.7 eV in r²SCAN+U (a full calculation may find another magnetic order, and a gap that differs by about 1 eV).", "Occupations of the f and d shells' natural orbitals, out of 1 for each spin, with U = 1 eV on Ce and 1.7 eV on Mn: Ce, majority 0.15 × 2, 0.05 × 3, 0.04, 0.02 and minority 0.11 × 2, 0.03 × 3, 0.02, 0.01; Mn, majority 1.00 × 2, 0.99, 0.97 × 2 and minority 0.08 × 2, 0.03, 0.02 × 2.", "The electrons with a U may settle in several states, and this is the lowest that a search found in this cell.", "The band gap is indirect, from M to A. Both edges of the gap belong to the majority spin. The least direct gap within one spin lies at A."]}, "run_times": {"relaxation_and_ground_state": ["The learned potential PET-OMat, first guess at the structure, which DFT may not use (12 atoms): 9 s on 4 vCPUs (AMD EPYC).", "r²SCAN+U single point, 8 runs (spin-polarised): from 14 s (12 atoms, 36 k-points, light settings) to 63 s (12 atoms, 288 k-points) on 4 vCPUs (Intel Xeon), summing to 4.2 min.", "r²SCAN+U single point, 6 runs (spin-polarised): from 9 s (24 atoms, 72 k-points, light settings) to 3.6 min (48 atoms, 128 k-points) on 16 vCPUs, summing to 5.7 min.", "r²SCAN+U search for the lowest filling of the orbitals, 2 runs (12 atoms, 18 k-points, spin-polarised, light settings): 10 to 13 s each on 4 vCPUs (Intel Xeon).", "r²SCAN+U relaxation (12 atoms, 144 k-points, spin-polarised, 7 steps): 23 s on 16 vCPUs (AMD EPYC).", "r²SCAN+U single point with band energies, 2 runs (12 atoms, 8×8×8 k-mesh, spin-polarised): 16 s (bands at 34 k-points) and 29 s (bands at 98 k-points) on 16 vCPUs (Intel Xeon).", "Together these used 2.1 vCPU-hours."]}}